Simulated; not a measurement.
{"formula": "Lu2(CN2)3", "space_group": "R-3c", "property": "large polarons", "method": {"name": "r²SCAN, by Fröhlich's model and Feynman's solution of it, from the band masses, the Born charges and the vibrations at Γ", "program": "dft", "known_error": "In our tests on six simple semiconductors and halides, the electrons' coupling lay within 20% of the value that follows from measurements in five (listed by Devreese, arXiv:cond-mat/0004497) and was half of it in CuCl (whose measured phonon we took from memory), and holes, edges of d or f bands and compounds of Pb, Bi or Po weren't tested."}, "notes": ["Masses are in electron masses, at the polar phonons' energy from each band edge, and α is the Fröhlich coupling. The model leaves out short-range forces, which can trap a carrier whatever its α.", "Here k is in the reciprocal vectors of the cell that is given.", "The remaining notes are on the crystal's structure and ground state.", "The gap in r²SCAN is typically 20 to 30% too narrow, by our tests."], "structure": {"cell": {"a": 6.269, "c": 29.46}, "sites": [["Lu", "12c", 0, 0, 0.1641], ["C", "18e", 0.2965, 0, 0.25], ["N", "36f", 0.0042, 0.4099, 0.9559]], "relaxed_in": "r²SCAN", "starting_structure": "a measured one from the Crystallography Open Database"}, "values": {"electron_frohlich_coupling": 3.59, "electron_polaron_binding_meV": 224, "electron_polaron_mass_m_e": null, "hole_frohlich_coupling": null, "hole_polaron_binding_meV": null, "hole_polaron_mass_m_e": null, "mean_longitudinal_polar_phonon_meV": 60}, "ground_state": {"method": "r²SCAN", "program": "dft", "energy_above_hull_meV_per_atom": 0, "magnetic_order": "none"}, "notes_on_the_results": {"notes": ["ε∞ is 3.63 and ε₀ is 8.38, and 1/ε∞ − 1/ε₀, as a mean over directions, is 0.157. The longitudinal polar modes that screen most lie between 36 and 267 meV. One mean stands for them only roughly.", "Electrons, at a point near k = (0.26, 0, 0.44): the conductivity mass is 1.8, and α uses ⟨√m⟩² = 2.0. Summed over the polar modes, α is 3.59, and with a mean phonon of 59 meV the length √(ħ/2mω) is 5.7 Å. The polaron is bound by 224 meV, and its mass is 4.6. With the band's anisotropy, the coupling adds to the polaron's mass, to first order, as α = 4.14 would in a round band. By direction and band, the masses run from about 0.88 to 7.4 or more, so one mass stands for them only roughly. So heavy a carrier, with so short a length, may really be a small polaron, which this model doesn't describe. The conductivity mass and the polaron's mass are unsure, since they depend on how the band is interpolated and averaged between the calculated directions. The band is no ellipsoid, and by a rough estimate its warping could change the polaron's mass by over a fifth. So the polaron's mass counts as no value.", "Holes, at a point near k = (0.12, 0.44, 1): the conductivity mass is 2.1, and α uses ⟨√m⟩² = 2.5. Summed over the polar modes, α is 4.10, and with a mean phonon of 59 meV the length √(ħ/2mω) is 5.1 Å. The polaron is bound by 255 meV, and its mass is 7.6. With the band's anisotropy, the coupling adds to the polaron's mass, to first order, as α = 5.43 would in a round band. By direction and band, the masses run from about 0.82 to 12 or more, so one mass stands for them only roughly. So heavy a carrier, with so short a length, may really be a small polaron, which this model doesn't describe. The band is no ellipsoid, and by a rough estimate its warping could change the polaron's mass by over a fifth. Another valley at a point near k = (0.04, 0, 0.9), 0.07 eV further from the gap, is left out. None of these numbers for the holes counts as a value, since in some directions their band turns back short of the energy at which its mass is fitted, so that the fitted masses jump from one direction to the next.", "Each band within 0.12 eV of an edge is calculated out to 0.4 Å⁻¹ from it, and interpolated smoothly between the calculated directions. The conductivity mass is from the carriers' mean squared speed in those bands, by Boltzmann's weights. Their kT is set to two fifths of the phonons' energy, so that a parabolic band's current would be carried at that energy.", "For the coupling and the range of masses, a band is taken as a parabola in each direction, which understates α and the polaron's mass where it flattens further out. Where it doesn't reach the phonons' energy, the parabola is fitted where it comes nearest to that, and is rough. In the coupling, a split-off band counts by its Boltzmann factor at 300 K, or is left out if it's over 0.04 eV away and flat in some direction. A polaron's mass is the conductivity mass times the factor that Feynman's whole solution gives for the ellipsoid that best fits its band."]}, "run_times": {"this_property": ["r²SCAN DFPT Γ-point phonons, permittivity and Born charges with their ground state (22 atoms, 32 k-points, further k-points of its own for the field's response): 33 s on 16 vCPUs (AMD EPYC).", "r²SCAN single point with band energies, 2 runs (22 atoms, 32 k-points, bands at 197 k-points): 19 to 34 s each on 16 vCPUs (Intel Xeon).", "r²SCAN single point with band energies, 5 runs (22 atoms, 32 k-points): from 4 s (bands at 1 k-point) to 6 s (bands at 15 k-points) on 4 vCPUs (AMD EPYC), summing to 23 s.", "r²SCAN single point with band energies (22 atoms, 32 k-points, bands at 197 k-points): 98 s on 4 vCPUs (Intel Xeon).", "Together these used 31 vCPU-minutes."]}}